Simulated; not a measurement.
{"formula": "InGaNpCl6", "space_group": "P4_2nm", "property": "Bader charges", "method": {"name": "r²SCAN+U (U = 1 eV on Np), with Bader's analysis of the density", "program": "our DFT code", "known_error": "In our tests on over 100 crystals, our DFT code's and VASP's mean charges of an element differed by 0.01 e in the median, and by about 0.3 e at most, in perchlorates, where our DFT code's match a calculation with all the electrons."}, "notes": ["A Bader charge is not an oxidation state: in a salt it's usually smaller, and in an alloy it also counts how the atoms share the space.", "Our own script averages the atoms' charges, and gives any maximum of the density on a bond between two like atoms of a non-metal or metalloid to those atoms.", "The values leave out spin–orbit coupling.", "The remaining notes are on the crystal's structure and ground state.", "The ground state's moments on neptunium are the spins alone, without the orbital moments that spin–orbit coupling brings. The real moments on neptunium, and their order, may be quite different, or they may vanish.", "r²SCAN+U can choose the wrong magnetic order, or give one to a crystal that really has none."], "caution": "The crystal's structure or ground state is in some doubt; see the notes after the results.", "structure": {"cell": {"a": 6.948, "c": 12.878}, "sites": [["In", "2a", 0, 0, 0], ["Ga", "2a", 0, 0, 0.3338], ["Np", "2a", 0, 0, 0.6614], ["Cl", "4c", 0.1776, 0.1776, 0.5066], ["Cl", "4c", 0.1873, 0.1873, 0.8069], ["Cl", "4c", 0.2356, 0.2356, 0.1655]], "relaxed_in": "r²SCAN+U (U = 1 eV on Np)", "starting_structure": "a calculated one from the Alexandria database"}, "values": {"mean_charges_e": {"In": 0.85, "Ga": 0.79, "Np": 2.35, "Cl": -0.67}, "mean_basin_volumes_Å3": {"In": 31.4, "Ga": 25.2, "Np": 18.6, "Cl": 35.3}}, "ground_state": {"method": "r²SCAN+U", "program": "our DFT code", "energy_above_hull_meV_per_atom": 192, "magnetic_order": "antiferromagnetic", "kind_of_order_is_decided_in_this_method": false}, "notes_on_the_results": {"notes": ["The basins leave out 8% of the cell, where the density is under 0.001 electrons per bohr³.", "The remaining notes are on the crystal's structure and ground state.", "The magnetic order is undecided, since the lowest states are too close to rank with confidence.", "The gap depends on the order: in r²SCAN+U and on the same k-points, another state, with a net moment of 3.0 μB per formula unit, has a gap that is 0.15 eV narrower."]}, "run_times": {"this_property": ["Our DFT code, r²SCAN+U single point with Bader charges (36 atoms, 32 k-points, spin-polarised): 1.8 min on 16 vCPUs (Intel Xeon)."]}}